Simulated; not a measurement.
{"formula": "Zn3BeO4", "space_group": "Pmn2_1", "property": "Pockels effect", "method": {"name": "r²SCAN perturbation theory for χ⁽²⁾, the Raman tensors, the Born charges and the vibrations at Γ, in a clamped cell at 0 K and at low optical frequency", "program": "The DFT code, with our own scripts for combining those by Veithen, Gonze and Ghosez's formula", "known_error": "In our tests on ten bulk crystals with gaps over 1.5 eV in r²SCAN, a main entry was typically 16% from the measured one and 0.6 to 1.3 times it, but three or four times off against films of AlN and GaN, and other entries were rougher."}, "notes": ["r is in Voigt's notation, with x, y and z along a, b and c. Symmetry gives the entries that aren't listed, and all change sign in the inverted crystal.", "Each largest value is over all polarisations of the light and directions of the field. The field's sense, which isn't given, is the one that makes r positive, and its parts' signs follow that.", "A field E changes the refractive index n by −n³rE/2.", "r²SCAN can make the gap of an oxide of Zn far too narrow and the electrons' response too large, as in our tests it made ZnO's d₃₃ three times what Zu et al. (arXiv:2304.14532) measured.", "The remaining notes are on the crystal's structure and ground state.", "The gap of an oxide of Zn, Cd, In or tetravalent Sn in r²SCAN is often half the real one."], "caution": "The crystal's structure or ground state is in some doubt; see the notes after the results.", "values": {"largest_r_pm_per_V": 2.31, "largest_n3r_pm_per_V": 17.7, "largest_n3r_over_the_permittivity_along_the_field_pm_per_V": 1.95, "of_the_largest_r": {"light_polarised": "along c", "field": "along c", "electrons_part_pm_per_V": 1.48, "ions_part_pm_per_V": 0.84, "clamped_permittivity_along_the_field": 9.04, "vibrations_that_give_most": [{"frequency_cm-1": 350, "part_pm_per_V": 0.43, "kinetic_energy": "61% on O and 31% on Zn"}, {"frequency_cm-1": 700, "part_pm_per_V": 0.27, "kinetic_energy": "80% on Be and 20% on O"}, {"frequency_cm-1": 562, "part_pm_per_V": 0.15, "kinetic_energy": "92% on O"}]}, "r_pm_per_V": {"r33": -2.31, "r13": 1.4, "r23": 1.29, "r42": 1.12, "r51": 1.07}, "electrons_parts_pm_per_V": {"r33": -1.48, "r13": 0.71, "r23": 0.71, "r42": 0.69, "r51": 0.7}, "ions_parts_pm_per_V": {"r33": -0.84, "r13": 0.68, "r23": 0.59, "r42": 0.43, "r51": 0.37}, "refractive_indices_for_light_polarised": {"along a": 1.95, "along b": 1.949, "along c": 1.969}}, "structure": {"cell": {"a": 6.163, "b": 5.35, "c": 5.011}, "sites": [["Zn", "2a", 0, 0.1536, 0], ["Zn", "4b", 0.2476, 0.3283, 0.4979], ["Be", "2a", 0, 0.8273, 0.4966], ["O", "2a", 0, 0.1199, 0.6066], ["O", "2a", 0, 0.8229, 0.1689], ["O", "4b", 0.2231, 0.6817, 0.6047]], "relaxed_in": "r²SCAN", "starting_structure": "a calculated one from the Alexandria database"}, "ground_state": {"method": "r²SCAN", "program": "dft", "energy_above_hull_meV_per_atom": 23, "magnetic_order": "none"}, "notes_on_the_results": {"notes": ["The electrons' response keeps r²SCAN's own gap, which is about 2.2 eV on its k-mesh, though a mesh can miss the band edges. The cell is clamped, as above its acoustic resonances, so the part that a piezoelectric strain adds is left out.", "The product n³r is largest for about the same light and field as r.", "The ratio of n³r to the clamped permittivity along the field is largest for about the same light and field as r.", "The remaining notes are on the crystal's structure and ground state.", "Learned potentials relaxed some other structures of this formula and put them higher, and DFT didn't calculate them, so one may still be lower."]}, "run_times": {"this_property": ["r²SCAN DFPT Raman tensors and χ⁽²⁾ with their ground state (16 atoms, 100 k-points, 252-point k-mesh for the density and further k-points of its own for the field's response): 3.5 min on 16 vCPUs (AMD EPYC).", "r²SCAN DFPT Γ-point phonons, permittivity and Born charges with their ground state (16 atoms, 96 k-points, further k-points of its own for the field's response): 62 s on 16 vCPUs (AMD EPYC).", "Together these used 72 vCPU-minutes."]}}